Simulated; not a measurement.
{"formula": "CdP4", "space_group": "P2_1/c", "property": "relaxed structure and ground state", "method": {"name": "revPBE", "program": "dft", "in_general": "The crystal is relaxed with density functional theory in a plane-wave PAW code, using revPBE, a GGA functional, with spin. DFT starts from a learned potential's guess (PET-MAD or PET-OMat) where that lies near the starting structure, and from the starting structure too where the guess goes far. A few collinear magnetic orders are tried wherever a moment survives, and the relaxation keeps the starting symmetry unless such an order lowers it. All this is at 0 K, for perfectly ordered crystals, without zero-point energy, spin–orbit coupling, a Hubbard U or long-range dispersion forces."}, "structure": {"cell": {"a": 5.383, "b": 5.252, "c": 7.77, "beta": 99.42}, "sites": [["Cd", "2a", 0, 0, 0], ["P", "4e", 0.2637, 0.2142, 0.7508], ["P", "4e", 0.4005, 0.599, 0.1011]], "relaxed_in": "revPBE", "starting_structure": "a measured one from the Crystallography Open Database", "before_relaxation": {"space_group": "P2_1/c", "cell": {"a": 5.27, "b": 5.19, "c": 7.66, "beta": 99.47}, "sites": [["Cd", "2a", 0, 0, 0], ["P", "4e", 0.259, 0.205, 0.75], ["P", "4e", 0.398, 0.603, 0.097]]}}, "values": {"volume_Å3_per_atom": 21.67, "density_g_per_cm3": 3.62, "formation_energy_eV_per_atom": -0.082, "band_gap_eV": 0.64, "least_direct_gap_eV": 0.81, "magnetic_order": "none"}, "measured": ["Measured at an unlisted temperature: a = 5.270 Å, b = 5.190 Å, c = 7.660 Å and β = 99.47° (Krebs et al., Zeitschrift für anorganische und allgemeine Chemie 285, 15, 1956; COD 1537549). The relaxed volume is 4.9% larger. In the measured cell, the relaxed fractional coordinates put every atom within 0.06 Å of its measured place."], "notes_on_the_results": {"notes": ["Relaxed CdP₄: space group P2_1/c, 10 atoms in the primitive cell, 21.67 Å³ per atom, 3.62 g/cm³", "Neighbours: Cd has 6 P (2 at 2.68, 2 at 2.82 and 2 at 3.02 Å) [CdP₆ octahedron, uneven bonds, angles 86 to 94°]. P1 has 2 P at 2.21 Å (107° apart) and 2 Cd at 2.68 and 2.82 Å. P2 has 3 P (2 at 2.21 and 1 at 2.29 Å) and 1 Cd at 3.02 Å.", "Formation energy: −0.082 eV per atom, from hcp Cd (space group P6_3/mmc) and black P (space group Cmce; measured enthalpies usually start from red P or else from white P, which lies higher).", "Magnetism: no moments survive from a start with parallel spins.", "Band gap (revPBE): 0.64 eV, indirect, from Γ to a point near k = (0.14, 0, −0.25). At their nearest, the two edges' k-points lie 0.24 Å⁻¹ apart. The least direct gap is 0.81 eV, at a point near k = (0.03, 0, −0.01). Here k is in the reciprocal axes of the conventional cell."]}, "run_times": {"this_calculation": ["revPBE single point, 3 runs (10 atoms): from 11 s (48 k-points, spin-polarised) to 13 s (200 k-points) on 4 vCPUs (Intel Xeon), summing to 35 s.", "revPBE relaxation (10 atoms, 90 k-points, 6 steps): 38 s on 4 vCPUs (Intel Xeon).", "revPBE single point with band energies (10 atoms, 96 k-points, bands at 185 k-points): 3 s on 16 vCPUs (AMD EPYC).", "revPBE single point with band energies, 4 runs (10 atoms, 96 k-points): from 5 s to 8 s (both of those: bands at 10 k-points) on 4 vCPUs, summing to 25 s.", "Together these used 7.3 vCPU-minutes."]}}